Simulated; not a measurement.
{"formula": "Ta2Nb2Tc", "space_group": "I4/mmm", "property": "Bader charges", "method": {"name": "r²SCAN, with Bader's analysis of the density", "program": "our DFT code", "known_error": "In our tests on over 100 crystals, our DFT code's and VASP's mean charges of an element differed by 0.01 e in the median, and by about 0.3 e at most, in perchlorates, where our DFT code's match a calculation with all the electrons."}, "notes": ["A Bader charge is not an oxidation state: in a salt it's usually smaller, and in an alloy it also counts how the atoms share the space.", "Our own script averages the atoms' charges, and gives any maximum of the density on a bond between two like atoms of a non-metal or metalloid to those atoms.", "Electrons between the atoms, as in an electride, count as an atom's unless the density has a maximum there.", "The values leave out spin–orbit coupling."], "values": {"mean_charges_e": {"Ta": 0.47, "Nb": 0.07, "Tc": -1.08}, "mean_basin_volumes_Å3": {"Ta": 16.4, "Nb": 17.0, "Tc": 18.8}}, "structure": {"cell": {"a": 3.221, "c": 16.485}, "sites": [["Ta", "4e", 0, 0, 0.4053], ["Nb", "4e", 0, 0, 0.2004], ["Tc", "2a", 0, 0, 0]], "relaxed_in": "r²SCAN", "starting_structure": "a calculated one from the Alexandria database"}, "ground_state": {"method": "r²SCAN", "program": "our DFT code", "energy_above_hull_meV_per_atom": 16, "magnetic_order": "none"}, "run_times": {"this_property": ["Our DFT code, r²SCAN single point with Bader charges (5 atoms, 1,125 k-points): 14 s on 4 vCPUs (AMD EPYC)."]}}